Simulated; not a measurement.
{"formula": "ZrNbNiP", "space_group": "P2_1/m", "property": "optical response and colour of a metal", "method": {"name": "r²SCAN", "program": "dft", "known_error": "In our tests on 21 metals, its reflectance near 633 nm missed the measured one by 4 percentage points in the median, but by 19 to 28 in copper, TiN and AuAl₂, and in an earlier test by 38 in VN."}, "notes": ["The spectrum is that of independent particles, without local fields or spin–orbit coupling. The free electrons' damping isn't calculated, but taken as 0.1 eV. The transitions between bands are smeared by 0.1 eV, and their lifetimes, which would smooth peaks and dips, are left out.", "A reflectance is a flat surface's at normal incidence, and the colour is that of its mirror reflection in daylight. They and ε are means over polarisations. The film is free-standing and has that mean ε, and the sunlight is AM1.5G. The sphere is far smaller than the wavelength, and a value for a range is a mean over photon energy.", "The lowest plasmon is taken as the first energy at which ε₁ rises through zero with an ε₂ under 2, or under 5 if that zero is sharp. The strongest peak of energy loss can lie far higher. Over 8 eV ε₁ often grazes zero, so the plasmon can be many eV wide, and another zero could have counted. Its energy hasn't been tested against measurement."], "structure": {"cell": {"a": 5.147, "b": 3.567, "c": 7.217, "beta": 110.41}, "sites": [["Zr", "2e", 0.2031, 0.25, 0.4197], ["Nb", "2e", 0.2006, 0.25, 0.9269], ["Ni", "2e", 0.6399, 0.25, 0.7987], ["P", "2e", 0.6408, 0.25, 0.277]], "relaxed_in": "r²SCAN", "starting_structure": "a calculated one from the Open Quantum Materials Database"}, "values": {"unscreened_plasma_energy_of_free_electrons_eV": 3.59, "least_unscreened_plasma_energy_over_polarisations_eV": 2.34, "polarisation_of_plasmon_and_onset": "in the direction in which the crystal conducts best", "lowest_plasmon_eV": 18.98, "interband_onset_eV": null, "reflectance_percent": {"450 nm": 50, "550 nm": 46, "633 nm": 47, "650 nm": 48}, "permittivity_at_633_nm": {"ε1": 5.8, "ε2": 17}, "interband_ε2": {"0.5 eV": 46, "0.75 eV": 33, "1 eV": 27, "1.25 eV": 21, "1.5 eV": 21, "2 eV": 17, "3 eV": 17, "5 eV": 12}, "colour_CIELAB": {"L*": 74, "a*": 1, "b*": -3, "C*": 3}, "sunlight_absorbed_by_an_opaque_piece_percent": 47, "daylight_through_a_10_nm_film_percent": 25, "width_of_hyperbolic_range_eV": 0.0, "absorption_of_a_small_sphere_in_water_um2_per_um3": {"400 to 700 nm": 12, "700 to 1350 nm": 5.5}, "mean_interband_ε2_from_800_to_2500_nm": 28}, "ground_state": {"method": "r²SCAN", "program": "dft", "energy_above_hull_meV_per_atom": 54, "magnetic_order": "none"}, "notes_on_the_results": {"notes": ["The free electrons' plasma energy is 3.59 eV (4.9 along b, 3.0 at 28° from a and 2.3 at 48° from c). The plasmon is given for light polarised in the direction in which the crystal conducts best. That polarisation's ε₁ first rises through zero at 1.60 eV, but with an ε₂ of 19 that is too damped to count as a plasmon. The lowest zero that is sharp, or has little loss, is the plasmon at 18.98 eV.", "For light polarised in the direction in which the crystal conducts best, the ε₂ of the transitions between bands is already over 1 at 0.3 eV, the lowest energy that is looked at, so no onset is given. A clear window, in which it stays under 1 just above the plasmon, is looked for only where the plasmon lies under 5 eV.", "At 633 nm, depending on the polarisation, the reflectance runs from 45 to 50%, a contrast of 5 points.", "The absorption of a small sphere of it in water has no strong, clear peak between 0.5 and 5 eV, but rises to 40 μm² per μm³ by 5 eV. The sphere's plasmon needs ε₁ near −3.5 and a small ε₂.", "From 0.47 eV to 1.59 eV, ε₁ is negative for one polarisation and positive for another, and that is the widest of several such stretches. But to count as hyperbolic it has to be larger in size than ε₂ in both, and no such range is 0.05 eV wide. Within that stretch it comes nearest at 1.10 eV, where ε is −8.9 + 22i along b and 9.6 + 25i nearly perpendicular to the bc plane."]}, "run_times": {"this_property": ["r²SCAN single point with independent-particle optics (8 atoms, 480 k-points, 240-point k-mesh for the optics, 118 bands, k·p interpolation between the k-points): 1.9 min on 4 vCPUs (AMD EPYC)."]}}